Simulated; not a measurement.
{"formula": "C13H12N4O", "space_group": "P2_1", "property": "band gap", "method": {"name": "HSE06, without phonons or spin–orbit coupling, but for the values that name the coupling", "program": "dft", "known_error": "In our tests on crystals of molecules or rare-gas atoms, HSE06's gap was 2 to 4.6 eV narrower than our G₀W₀'s and 3.8 narrower than one measured band gap, though 0.3 above one edge of absorption."}, "notes": ["HSE06's band edges were sought on its k-mesh, at points where the ground state's bands lie at or near their edges, and where its own levels pointed to a narrower gap. So a place that symmetry doesn't fix is usually taken from those bands, and is only rough.", "Coordinates of k are in the reciprocal axes of the conventional cell."], "caution": "The crystal's structure or ground state is in some doubt; see the notes after the results.", "structure": {"cell": {"a": 4.239, "b": 8.199, "c": 16.031, "beta": 93.09}, "sites": [["C", "2a", 0.0553, 0, 0.2548], ["C", "2a", 0.0107, 0.4218, 0.0619], ["C", "2a", 0.0474, 0.5121, 0.5916], ["C", "2a", 0.1009, 0.5738, 0.6719], ["C", "2a", 0.1887, 0.584, 0.5244], ["C", "2a", 0.1794, 0.1553, 0.7106], ["C", "2a", 0.3281, 0.5785, 0.1304], ["C", "2a", 0.2785, 0.2534, 0.785], ["C", "2a", 0.2992, 0.7081, 0.6848], ["C", "2a", 0.3076, 0.4621, 0.8724], ["C", "2a", 0.3888, 0.7169, 0.5376], ["C", "2a", 0.4434, 0.7787, 0.618], ["C", "2a", 0.5127, 0.7226, 0.1473], ["H", "2a", -0.0764, 0.1612, 0.6979], ["H", "2a", 0.1496, 0.0957, 0.216], ["H", "2a", 0.1113, 0.9097, 0.4191], ["H", "2a", 0.1402, 0.5356, 0.4621], ["H", "2a", 0.151, 0.8848, 0.9895], ["H", "2a", 0.2482, 0.9193, 0.2758], ["H", "2a", 0.2442, 0.0285, 0.7211], ["H", "2a", 0.2553, 0.5813, 0.8967], ["H", "2a", 0.2906, 0.1983, 0.6545], ["H", "2a", 0.3416, 0.758, 0.7471], ["H", "2a", 0.398, 0.381, 0.3706], ["H", "2a", 0.5065, 0.7715, 0.4861], ["O", "2a", 0.15, 0.5702, 0.0573], ["N", "2a", 0.0921, 0.3456, 0.13], ["N", "2a", 0.1666, 0.4072, 0.7994], ["N", "2a", 0.2999, 0.4479, 0.1756], ["N", "2a", 0.4975, 0.8538, 0.0935]], "relaxed_in": "r²SCAN+rVV10", "starting_structure": "a measured one from the Crystallography Open Database"}, "values": {"band_gap_eV": 4.54, "gap_type": "indirect", "valence_top_at": "near k = (0.5, 0.33, −0.5)", "conduction_bottom_at": "zone-boundary point k = (0, 0, 0.5)", "least_direct_gap_eV": 4.61, "least_direct_gap_at": "zone-boundary point k = (0, 0, 0.5)", "band_gap_with_spin_orbit_eV": 4.54}, "ground_state": {"method": "r²SCAN+rVV10", "program": "dft", "energy_above_hull_meV_per_atom": 241, "band_gap_eV": 3.73, "magnetic_order": "none"}, "notes_on_the_results": {"notes": ["Spin–orbit coupling doesn't change the gap in r²SCAN on this structure, and so is taken not to change HSE06's.", "The remaining notes are on the crystal's structure and ground state.", "Its volume ends 7% smaller and its cell's a ends 8% shorter than in the measured structure from which it began. The calculation leaves out thermal and zero-point expansion."]}, "run_times": {"this_property": ["HSE06 single point with band energies (60 atoms, 18 k-points, bands at 7 k-points): 39 s on 16 vCPUs (AMD EPYC).", "r²SCAN single point, 2 runs (60 atoms): 13 s (16 k-points) and 20 s (80 k-points) on 16 vCPUs (Intel Xeon).", "r²SCAN single point with band energies, 3 runs (60 atoms, 16 k-points): from 12 s (bands at 9 k-points) to 39 s (bands at 53 k-points) on 16 vCPUs (Intel Xeon), summing to 66 s.", "r²SCAN+SOC single point with band energies (60 atoms, 16 k-points, with a search for the band edges over many further k-points): 2.4 min on 16 vCPUs (Intel Xeon).", "Together these used 75 vCPU-minutes.", "Of these, the runs added for a study of the band edges with spin–orbit coupling (methods run: r²SCAN, r²SCAN+SOC) used 64 vCPU-minutes.", "A calculation may also rest on runs that weren't added for it."]}}